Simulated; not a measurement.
{"formula": "RbY(TeO3)2", "space_group": "Pnma", "property": "relaxed structure and ground state", "method": {"name": "vdW-DF3-opt2", "program": "VASP 6.6.1", "in_general": "The crystal is relaxed with density functional theory in VASP, a plane-wave PAW code, using vdW-DF3-opt2, a nonlocal van der Waals functional, with spin. DFT starts from a learned potential's guess (PET-MAD or PET-OMat) where that lies near the starting structure, and from the starting structure too where the guess goes far. A few collinear magnetic orders are tried wherever a moment survives, and the relaxation keeps the starting symmetry unless such an order lowers it. All this is at 0 K, for perfectly ordered crystals, without zero-point energy, spin–orbit coupling or a Hubbard U. VASP gives the energies, forces and stresses, and our own optimiser moves the atoms and the cell, with the stress corrected for the finite cutoff."}, "values": {"volume_Å3_per_atom": 17.44, "density_g_per_cm3": 5.0, "formation_energy_eV_per_atom": -2.032, "band_gap_eV": 2.87, "least_direct_gap_eV": 2.87, "magnetic_order": "none"}, "structure": {"cell": {"a": 13.561, "b": 6.109, "c": 8.424}, "sites": [["Rb", "4c", 0.1408, 0.25, 0.0146], ["Y", "4c", 0.4128, 0.25, 0.7778], ["Te", "4c", 0.1908, 0.25, 0.5009], ["Te", "4c", 0.4162, 0.25, 0.2199], ["O", "4c", 0.3287, 0.25, 0.544], ["O", "4c", 0.4817, 0.25, 0.0208], ["O", "8d", 0.0155, 0.5118, 0.8096], ["O", "8d", 0.1951, 0.0132, 0.3572]], "relaxed_in": "vdW-DF3-opt2", "starting_structure": "a measured one from the Crystallography Open Database", "before_relaxation": {"space_group": "Pnma", "cell": {"a": 13.728, "b": 6.041, "c": 8.632}, "sites": [["Rb", "4c", 0.1349, 0.25, 0.0065], ["Y", "4c", 0.4079, 0.25, 0.7876], ["Te", "4c", 0.1952, 0.25, 0.5048], ["Te", "4c", 0.4224, 0.25, 0.2177], ["O", "4c", 0.3275, 0.25, 0.5574], ["O", "4c", 0.4779, 0.25, 0.0215], ["O", "8d", 0.0092, 0.5141, 0.8013], ["O", "8d", 0.1981, 0.0138, 0.3682]]}}, "measured": ["Measured at 298 K: a = 13.728 Å, b = 6.041 Å and c = 8.632 Å (Kim et al., Inorganic Chemistry, 2014; COD 4341955). The relaxed volume is 2.5% smaller. In the measured cell, the relaxed fractional coordinates put every atom within 0.12 Å of its measured place."], "notes_on_the_results": {"notes": ["Relaxed RbY(TeO₃)₂: space group Pnma, 40 atoms in the primitive cell, 17.44 Å³ per atom, 5.00 g/cm³", "Neighbours: Rb has 10 O at 2.90 to 3.31 Å. Y has 6 O at 2.24 to 2.28 Å [YO₆ octahedron, angles 86 to 92°]. Te1 and Te2 have 3 O at 1.88 to 1.91 Å [TeO₃ trigonal pyramid]. O1, O3 and O4 have 1 Te at 1.88 to 1.91 Å, 1 Y at 2.24 to 2.28 Å and 2 Rb at 2.90 to 3.31 Å. O2 has 1 Te at 1.90 Å and 1 Y at 2.25 Å. The shortest Rb–Y distance is 3.84 Å.", "Formation energy: −2.032 eV per atom, from bcc Rb (space group Im-3m), hcp Y (space group P6_3/mmc), trigonal Te (space group P3_121) and O₂ molecules.", "Magnetism: no moments survive from a start with parallel spins.", "Band gap (vdW-DF3-opt2): 2.87 eV, direct, at Γ."]}, "run_times": {"this_calculation": ["The learned potential PET-MAD, first guess at the structure, which DFT may not use (40 atoms): 11 s on 4 vCPUs (Intel Xeon).", "VASP, vdW-DF3-opt2 single point, 2 runs (40 atoms): 4.1 min (8 k-points, spin-polarised, light settings) and 6.7 min (36 k-points) on 32 vCPUs (AMD EPYC).", "The learned potential PET-OMat, finite-difference Hessian to precondition DFT's relaxation (40 atoms): 10 s on 4 vCPUs (Intel Xeon).", "VASP, vdW-DF3-opt2 relaxation (40 atoms, 8 k-points, 12 steps): 27 min on 32 vCPUs (AMD EPYC).", "VASP, vdW-DF3-opt2 single point with band energies (40 atoms, 18 k-points, bands at 87 k-points): 29 min on 32 vCPUs (AMD EPYC).", "Together these used 35 vCPU-hours."]}}